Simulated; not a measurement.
{"formula": "NaSc2PaO6", "space_group": "R3", "property": "effective masses", "method": {"name": "r²SCAN without spin–orbit coupling or phonons, as the bare bands' conductivity masses, averaged over each edge's carriers at 300 K", "program": "The DFT code and BoltzTraP2 26.3.1"}, "notes": ["A carrier's mass is the harmonic mean over directions.", "The distance to the next band is the least at one k-point, among the states within 0.1 eV of the edge.", "In reality an actinide's 5f bands are much changed by spin–orbit coupling and by correlation, which are left out, so the figures for any edge that is made of them are only a rough guide.", "Coordinates of k are in the reciprocal axes of the conventional cell.", "The remaining notes are on the crystal's structure and ground state.", "Few compounds of Pa have been made, so a missing competing phase is likelier than usual.", "Where empty 5f levels set the gap, that in r²SCAN can be far narrower than a hybrid functional's, and we haven't tested it against measurement.", "With spin–orbit coupling a gap in r²SCAN is usually too narrow, so it needn't be nearer the real one than the gap without."], "caution": "Some of these results are doubtful; see the notes after them.", "structure": {"cell": {"a": 5.597, "c": 14.454}, "sites": [["Na", "3a", 0, 0, 0], ["Sc", "3a", 0, 0, 0.222], ["Sc", "3a", 0, 0, 0.7277], ["Pa", "3a", 0, 0, 0.514], ["O", "9b", 0.0395, 0.3428, 0.7958], ["O", "9b", 0.0887, 0.7262, 0.2867]], "relaxed_in": "r²SCAN", "starting_structure": "a calculated one from the Alexandria database"}, "values": {"electron_mass_mₑ": 34, "electron_masses_by_direction_mₑ": {"in the ab plane": 37, "along c": 30}, "electron_density_of_states_mass_mₑ": 31, "effective_density_of_conduction_states_at_300_K_per_cm3": 4.4e+21, "conduction_bottom_at": "near k = (0.35, 0.1, 0.67)", "distance_to_the_next_conduction_band_eV": 0.4, "hole_mass_mₑ": 4.1, "hole_masses_by_direction_mₑ": {"in the ab plane": 3.5, "along c": 6.7}, "hole_density_of_states_mass_mₑ": 11, "effective_density_of_valence_states_at_300_K_per_cm3": 9.1e+20, "valence_top_at": "zone-boundary point k = (0.5, 0, 0.5)", "distance_to_the_next_valence_band_eV": 0.17}, "ground_state": {"method": "r²SCAN", "program": "dft", "energy_above_hull_meV_per_atom": 89, "magnetic_order": "none"}, "notes_on_the_results": {"notes": ["The conduction band comes within 0.02 eV of its bottom at the zone-boundary point k = (0.5, 0, 0.5) too."], "on_the_method": {"known_error": "We have no test on bands as narrow as its electrons' and holes', whose masses depend strongly on the functional, and whose real carriers often hop as small polarons."}}, "run_times": {"this_property": ["r²SCAN single point with band energies, 2 runs (10 atoms, 4×4×4 k-mesh): 6 s (bands at 1 k-point) and 12 s (bands at 74 k-points) on 4 vCPUs (Intel Xeon).", "r²SCAN single point with band energies, 4 runs (10 atoms, 4×4×4 k-mesh): from 9 s (bands at 211 k-points) to 16 s (bands at 320 k-points) on 16 vCPUs (Intel Xeon), summing to 51 s.", "BoltzTraP2, band interpolation and Boltzmann transport (10 atoms, 7 bands, 534 irreducible k-points): 9 s on 4 vCPUs (Intel Xeon).", "Together these used 15 vCPU-minutes."]}}